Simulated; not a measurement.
{"formula": "ZnInGaO4", "space_group": "R3m", "property": "point defect", "of": {"defect": "Al on In's site"}, "method": {"name": "HSE06 supercell at one k-point, with the atoms relaxed from where r²SCAN left them after a search in PBEsol, and corrected for its size", "program": "VASP 6.6.1, with our DFT code for the band gap and the permittivities, and pydefect 0.10.1 for the correction", "known_error": "This sort of defect wasn't checked systematically, but donors' levels deeper than 0.1 eV were 0.3 eV from measured ones on average, and anion vacancies' 0.5 eV; those tests had no relaxation in the hybrid. This method failed a later check on impurities of many sorts, though it would have passed without the cases in Ge. It missed 11 of 52 measured levels, and we allowed at most a fifth. With each missed one put at a band edge, it was off by 17% of the gap on average, and a guess of mid-gap by 24%. That leaves out 54 more, which it hadn't settled or hadn't been run for. Of the 33 in hosts other than Ge it missed 2, and was off by 9%, against that guess's 24%."}, "notes": ["Charges from +2 to −2 were calculated, in a supercell of 63 atoms whose images lie 9.9 Å apart. There, at one mean-value k-point, away from Γ, VASP relaxed 23 defect structures with PBEsol, and then, with r²SCAN, the best at each charge that the defect held. A relaxation stops, often at its first step in the second functional, once it is predicted to gain under 4 meV more in the first or 8 meV in the second, and that gain is counted. One that runs out of steps may have up to 50 meV left. The size correction (after Kumagai and Oba) uses a static permittivity of 9.4 to 13.0 by axis.", "An electron that might trap itself beside it wasn't sought. This Al has no valence electron left to give once the defect's charge is 0, so at +2 the further holes are on the host's atoms. Only the nearest neighbours are listed, so longer bonds may be left out.", "The remaining notes are on the crystal's structure and ground state.", "The gap of an oxide of Zn, Cd, In or tetravalent Sn in r²SCAN is often half the real one."], "caution": "Some of these results are doubtful; see the notes after them.", "structure": {"cell": {"a": 3.311, "c": 25.764}, "sites": [["Zn", "3a", 0, 0, 0], ["In", "3a", 0, 0, 0.2157], ["Ga", "3a", 0, 0, 0.4316], ["O", "3a", 0, 0, 0.0977], ["O", "3a", 0, 0, 0.3553], ["O", "3a", 0, 0, 0.5074], ["O", "3a", 0, 0, 0.9235]], "relaxed_in": "r²SCAN", "starting_structure": "a calculated one from the Materials Project"}, "values": {"stable_charges": null, "transition_levels": null}, "ground_state": {"method": "r²SCAN", "program": "our DFT code", "energy_above_hull_meV_per_atom": 22, "magnetic_order": "none"}, "notes_on_the_results": {"notes": ["The defect's levels aren't settled, since the search for a trapped hole found only one that has at most a quarter of its orbital on any one atom, and whose depth this method can't give. What follows is what came out all the same, and none of it is settled.", "VASP then relaxed the perfect cell and two of the defect's structures in HSE06, on the same lattice. The perfect cell's atoms moved by up to 0.02 Å, which gained 0.02 eV, and the defect's structures were given the same moves beforehand. The valence-band top is the perfect cell's highest level, moved by r²SCAN's step from its k-point to the true top. The gap of 3.03 eV is HSE06's by our DFT code on r²SCAN's structure, plus the 0.02 eV by which relaxing widened it at the cell's k-point.", "As the Fermi level rises through the gap, the defect's charge goes from +2 to 0. (+2/0) lies 0.11 eV above the valence-band top and 2.92 eV below the conduction-band bottom. It takes more than one electron at once, and there the charge +1 lies at most 0.11 eV higher (which is what a free hole adds to the charge of 0), so the size of any negative U isn't known.", "Counting from the valence-band top, the study from r²SCAN's energies, in HSE06's gap of 3.01 eV on r²SCAN's structure, has no level in the gap.", "At a charge of 0, it has 6 O at 1.98 to 2.01 Å, where In had 6 O at 2.18 Å. At a charge of +2, it has 6 O at 1.83 to 2.03 Å, where In had 6 O at 2.18 Å, and lies 0.3 Å off the site, and one O atom has moved 0.8 Å towards the defect's site, and two O have formed a bond of 1.55 Å.", "The defect's own relaxation in HSE06 gained 0.04 eV at +2 and 0.01 eV at 0.", "That near the valence-band top, and at so high a charge, (+2/0) may not lie in the gap at all, given the error of the correction for the cell's size.", "No functional gave this defect settled charges or levels, so there are none to compare.", "Across a series of dopants on In's site in this crystal, r²SCAN, HSE06 and DD-RSH-CAM only partly agree on the trend of the levels that all three give as values. Among 10 dopants, 23 pairs of those levels have the same charges and lie at least 5% of the gap apart in some functional, and all three put 18 of these pairs in the same order. That leaves out any level that one of them doesn't settle, on which they may agree less. On whether a dopant can turn positive, negative, both or neither anywhere in the gap, they agree for 10 of the 11 whose stable charges all three give."]}, "run_times": {"this_property": ["Our DFT code, r²SCAN single point (7 atoms, 121 k-points): 4 s on 4 vCPUs (AMD EPYC).", "Our DFT code, HSE06 single point with band energies (7 atoms, 121 k-points, bands at 3 k-points): 31 s on 16 vCPUs (AMD EPYC).", "Our DFT code, r²SCAN single point with band energies (7 atoms, 432 k-points, bands at 4 k-points): 5 s on 4 vCPUs (AMD EPYC).", "Our DFT code, r²SCAN DFPT Γ-point phonons, permittivity and Born charges with their ground state (7 atoms, 256 k-points, further k-points of its own for the field's response): 15 s on 16 vCPUs (AMD EPYC).", "pydefect, finite-size charge corrections, 26 runs: 2 to 4 s each on 4 vCPUs, summing to 61 s.", "Its runs, timed or not, include those on the perfect crystal, and the semilocal search for the defect's structures."]}}